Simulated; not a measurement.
{"formula": "Ca3CoN3", "space_group": "Cmcm", "property": "electric field gradients and quadrupole couplings", "method": {"name": "r²SCAN", "program": "dft", "known_error": "In our tests on 74 crystals, none a known magnet or with a U, 83 quadrupole couplings lay typically 10% from the measured ones, but small ones can be far off, and in four salts with nearly degenerate d orbitals Fe's Mössbauer splittings were mostly 1.6 to 3 times too large."}, "notes": ["The gradients are for atoms at rest. Vzz is the tensor's principal value of largest size. A coupling is the size of eQVzz/h, for the isotope's tabulated quadrupole moment Q (Stone, IAEA, INDC(NDS)-0833, 2021). A site's number counts its element's sites in the structure's order.", "The gradients are those of the magnetic state, whose order, uneven filling of the orbitals or slight distortion can give a site a gradient or an asymmetry that the structure's symmetry forbids. Where it makes a site's atoms differ, the largest is given. An NQR line leaves out the hyperfine field of that order, which would split it.", "The remaining notes are on the crystal's structure and ground state.", "A non-collinear magnetic order, of which none was calculated, may be lower.", "r²SCAN can choose the wrong magnetic order, or give one to a crystal that really has none."], "caution": "The crystal's structure or ground state is in some doubt; see the notes after the results.", "structure": {"cell": {"a": 8.505, "b": 9.931, "c": 4.972}, "sites": [["Ca", "4c", 0, 0.1074, 0.25], ["Ca", "8g", 0.2218, 0.3787, 0.25], ["Co", "4c", 0, 0.6896, 0.25], ["N", "4c", 0, 0.876, 0.25], ["N", "8g", 0.1982, 0.634, 0.25]], "relaxed_in": "r²SCAN", "starting_structure": "a calculated one from the Open Quantum Materials Database"}, "values": {"sites": {"Ca1": {"Vzz_1e21_V_per_m2": -4.34, "asymmetry": 0.73, "isotope": "43Ca", "quadrupole_coupling_size_MHz": 4.28, "highest_NQR_line_MHz": 0.865}, "Ca2": {"Vzz_1e21_V_per_m2": 3.43, "asymmetry": 0.51, "isotope": "43Ca", "quadrupole_coupling_size_MHz": 3.38, "highest_NQR_line_MHz": 0.705}, "Co": {"Vzz_1e21_V_per_m2": -5.67, "asymmetry": 0.14, "Vzz_axis": "along c", "isotope": "59Co", "quadrupole_coupling_size_MHz": 57.6, "highest_NQR_line_MHz": 12.3}, "N1": {"Vzz_1e21_V_per_m2": 5.24, "asymmetry": 0.03, "isotope": "14N", "quadrupole_coupling_size_MHz": 2.59, "highest_NQR_line_MHz": 1.96}, "N2": {"Vzz_1e21_V_per_m2": 1.11, "asymmetry": 0.08, "isotope": "14N", "quadrupole_coupling_size_MHz": 0.549, "highest_NQR_line_MHz": 0.423}}}, "ground_state": {"method": "r²SCAN", "program": "dft", "energy_above_hull_meV_per_atom": 23, "magnetic_order": "antiferromagnetic"}, "notes_on_the_results": {"notes": ["By Löwdin's projections, Co's d orbitals hold 7.44 electrons, and dxy + dx²−y² − (dxz + dyz)/2 − dz² is −0.77, with z along the axis of Vzz. These counts move charge from anions to cations, so they compare only between sites with like neighbours, and to about 0.03 electron. A positive imbalance makes Vzz more positive, but uneven p orbitals, which aren't counted, often outweigh it.", "The remaining notes are on the crystal's structure and ground state.", "The crystal lies 23 meV per atom above another structure of this formula, one from the Materials Project in space group P6_3/m.", "Calculated moments can open a gap as narrow as this crystal's in one that is really a metal, as r²SCAN's do in TaSe₂, though a real gap may also be wider."]}, "run_times": {"this_property": ["r²SCAN single point with electric field gradients (28 atoms, 108 k-points, spin-polarised): 41 s on 16 vCPUs (AMD EPYC).", "r²SCAN single point (28 atoms, 108 k-points, spin-polarised): 53 s on 16 vCPUs (AMD EPYC).", "Together these used 25 vCPU-minutes."]}}